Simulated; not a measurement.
{"formula": "C18H12Cl3OP", "space_group": "P-1", "property": "band gap", "method": {"name": "HSE06, without phonons or spin–orbit coupling, but for the values that name the coupling", "program": "dft", "known_error": "In our tests on crystals of molecules or rare-gas atoms, HSE06's gap was 2 to 4.6 eV narrower than our G₀W₀'s and 3.8 narrower than one measured band gap, though 0.3 above one edge of absorption."}, "notes": ["HSE06's band edges were sought on its k-mesh, at points where the ground state's bands lie at or near their edges, and where its own levels pointed to a narrower gap. So a place that symmetry doesn't fix is usually taken from those bands, and is only rough.", "Coordinates of k are in the reciprocal axes of the conventional cell."], "structure": {"cell": {"a": 6.013, "b": 8.866, "c": 15.511, "alpha": 92.61, "beta": 96.4, "gamma": 103.12}, "sites": [["C", "2i", 0.0309, 0.2975, 0.0282], ["C", "2i", 0.0343, 0.4007, 0.7929], ["C", "2i", 0.0459, 0.246, 0.7966], ["C", "2i", 0.0659, 0.7592, 0.5246], ["C", "2i", 0.1009, 0.1651, 0.1578], ["C", "2i", 0.0887, 0.9155, 0.6571], ["C", "2i", 0.1241, 0.0537, 0.3711], ["C", "2i", 0.1482, 0.2141, 0.5035], ["C", "2i", 0.1353, 0.8961, 0.8448], ["C", "2i", 0.1818, 0.262, 0.0945], ["C", "2i", 0.185, 0.8215, 0.6048], ["C", "2i", 0.2002, 0.5066, 0.7571], ["C", "2i", 0.2034, 0.7667, 0.9741], ["C", "2i", 0.2413, 0.1198, 0.451], ["C", "2i", 0.2286, 0.1979, 0.7648], ["C", "2i", 0.2892, 0.8631, 0.9116], ["C", "2i", 0.3801, 0.4561, 0.7253], ["C", "2i", 0.398, 0.3035, 0.7296], ["H", "2i", 0.0938, 0.3741, 0.9794], ["H", "2i", 0.0883, 0.8357, 0.1771], ["H", "2i", 0.1066, 0.5605, 0.1824], ["H", "2i", 0.2004, -0.0199, 0.3315], ["H", "2i", 0.1883, 0.6261, 0.7529], ["H", "2i", 0.2224, 0.1395, 0.2087], ["H", "2i", 0.2387, 0.2648, 0.5661], ["H", "2i", 0.3645, 0.3131, 0.0973], ["H", "2i", 0.3516, 0.7998, 0.6263], ["H", "2i", 0.4069, 0.0973, 0.4735], ["H", "2i", 0.4726, 0.9095, 0.913], ["H", "2i", 0.4595, 0.734, 0.2946], ["P", "2i", 0.2617, 1.0005, 0.758], ["O", "2i", 0.493, 0.0063, 0.2419], ["Cl", "2i", 0.1901, 0.6504, 0.4564], ["Cl", "2i", 0.3944, 0.7221, 0.0565], ["Cl", "2i", 0.4162, 0.4165, 0.3237]], "relaxed_in": "r²SCAN+rVV10", "starting_structure": "a measured one from the Crystallography Open Database"}, "values": {"band_gap_eV": 4.48, "gap_type": "indirect, but nearly direct", "valence_top_at": "zone-boundary point k = (0.5, 0, −0.5)", "conduction_bottom_at": "near k = (0.38, −0.12, 0.15)", "least_direct_gap_eV": 4.5, "least_direct_gap_at": "near k = (0.41, −0.04, 0.21)", "band_gap_with_spin_orbit_eV": 4.48}, "ground_state": {"method": "r²SCAN+rVV10", "program": "dft", "energy_above_hull_meV_per_atom": 201, "band_gap_eV": 3.74, "magnetic_order": "none"}, "notes_on_the_results": {"notes": ["At their nearest, the two edges' k-points lie 0.24 Å⁻¹ apart.", "Spin–orbit coupling doesn't change the gap in r²SCAN on this structure, and so is taken not to change HSE06's.", "The remaining notes are on the crystal's structure and ground state.", "Its volume ends 8% smaller than in the measured structure from which it began. The calculation leaves out thermal and zero-point expansion."]}, "run_times": {"this_property": ["HSE06 single point with band energies (70 atoms, 6 k-points, bands at 8 k-points): 57 s on 32 vCPUs (Intel Xeon).", "r²SCAN single point, 2 runs (70 atoms): 16 s (12 k-points) and 34 s (48 k-points) on 16 vCPUs (Intel Xeon).", "r²SCAN single point with band energies, 3 runs (70 atoms, 12 k-points): from 33 s (bands at 30 k-points) to 61 s (bands at 64 k-points) on 16 vCPUs (Intel Xeon), summing to 2.1 min.", "r²SCAN+SOC single point with band energies (70 atoms, 12 k-points, with a search for the band edges over many further k-points): 49 s on 16 vCPUs (Intel Xeon).", "Together these used 91 vCPU-minutes.", "Of these, the runs added for a study of the band edges with spin–orbit coupling (methods run: r²SCAN, r²SCAN+SOC) used 61 vCPU-minutes.", "A calculation may also rest on runs that weren't added for it."]}}